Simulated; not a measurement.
{"formula": "Rb2CuTaTe4", "space_group": "Fddd", "property": "orbital make-up of the electronic states", "method": {"name": "r²SCAN+rVV10, with Löwdin's projections of the states", "program": "our DFT code", "known_error": "In our tests on 61 crystals, our DFT code and VASP agreed within 0.05 eV on a centre and 1 point on a share nine times in ten, but another choice of orbitals often changes a share by 10 to 60% of itself, and typically moves a centre by 0.1 eV, or by 0.3 for an early metal's d and 0.7 for a metal's p."}, "notes": ["Our DFT code projects the states on free atoms' orbitals, made orthogonal by Löwdin's method, and our own script averages over energy, so counts and shares are approximate.", "A shell's centre is the mean energy of the middle 80% of its filled states, over all its element's atoms, and its marks are the means around their 10% and 90% points. Its count includes its share of the bonds, so a formally empty shell has one too.", "Energies are from the valence-band top, and states are counted down to −12 eV, or −17 for Rb 4p, Ta 5d, Te 5s and Te 5p. A shell may have gaps between its marks, so its centre is a mean and needn't be a level. Weight in a distant band can pull a mark far out, and the centre too.", "The shares of the highest filled and the lowest empty state are means over any states that are degenerate with them. Those within 0.3 eV can differ, since a flatter band nearby can outweigh that state.", "The rest of the states lies in shells that aren't named, such as most elements' outer s, or in no orbital, as between the atoms. Most metals' empty p shells aren't projected on, so their neighbours' counts and shares take in part of that weight.", "These states are calculated without spin–orbit coupling, which would split Rb 4p, Ta 5d and Te 5p.", "The remaining notes are on the crystal's structure and ground state.", "r²SCAN+rVV10 puts Cu's and Ag's filled d levels too high, so such a compound's gap is typically 0.6 to 1.1 eV too narrow, and can close."], "values": {"filled_shells": {"Rb 4p": {"electrons_per_atom": 6.0, "centre_eV": -11.67, "lower_mark_eV": -11.9, "upper_mark_eV": -11.3}, "Cu 3d": {"electrons_per_atom": 9.8, "centre_eV": -2.54, "lower_mark_eV": -3.5, "upper_mark_eV": -1.2}, "Ta 5d": {"electrons_per_atom": 3.9, "centre_eV": -2.63, "lower_mark_eV": null, "upper_mark_eV": -1.3}, "Te 5s": {"electrons_per_atom": 1.8, "centre_eV": -10.92, "lower_mark_eV": -11.8, "upper_mark_eV": -8.7}, "Te 5p": {"electrons_per_atom": 4.6, "centre_eV": -2.43, "lower_mark_eV": -4.1, "upper_mark_eV": -0.7}}, "shares_within_0.3_eV_of_the_valence_band_top_percent": {"Te 5p": 79, "Cu 3d": 13, "Ta 5d": 4, "the rest": 3}, "shares_within_0.3_eV_of_the_conduction_band_bottom_percent": {"Ta 5d": 64, "Te 5p": 23, "Cu 3d": 1, "Te 5s": 1, "the rest": 11}, "shares_of_the_highest_filled_state_percent": {"Te 5p": 81, "Cu 3d": 12, "Ta 5d": 4, "the rest": 2}, "shares_of_the_lowest_empty_state_percent": {"Ta 5d": 70, "Te 5p": 15, "Cu 3d": 1, "Te 5s": 1, "the rest": 13}}, "structure": {"origin_choice": 2, "cell": {"a": 6.006, "b": 14.703, "c": 26.145}, "sites": [["Rb", "16g", 0.125, 0.125, 0.3069], ["Cu", "8a", 0.125, 0.125, 0.125], ["Ta", "8b", 0.125, 0.125, 0.625], ["Te", "32h", 0.127, 0.273, 0.817]], "relaxed_in": "r²SCAN+rVV10", "starting_structure": "a calculated one from the Alexandria database"}, "ground_state": {"method": "r²SCAN+rVV10", "program": "our DFT code", "energy_above_hull_meV_per_atom": 7, "magnetic_order": "none"}, "notes_on_the_results": {"notes": ["Part of Ta 5d lies far down, among the s bands, which pull its lower mark down to −6.5 eV, so that isn't given as a value.", "The highest energy at which Rb 4p holds most of the states is −11.33 eV, with no empty range between that and the next filled states."]}, "run_times": {"this_property": ["Our DFT code, r²SCAN+rVV10 single point with density of states (16 atoms, 5×5×5 k-mesh, 10×10×10 k-mesh for the density of states): 3.5 min on 16 vCPUs (Intel Xeon)."]}}